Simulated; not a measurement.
{"material": "amorphous SiO₂/largely crystalline HfO₂ with an oxide layer of 50% Ge and 50% Tl", "family": "dipole layers between amorphous silica and largely crystalline hafnia", "design": {"dopant": "Tl", "codopant": "Ge", "share": 50}, "added_cations_1e14_per_cm2": {"Ge": 3.63, "Tl": 3.63}, "method": "Learned potentials made this structure. NEP89 quenched the two films, and PET-MAD relaxed them, and then, with every mass set to 25 u, melted the middle of the stack at 5000 K, held it at 3200 K for 4.5 ps, cooled it to 1400 K in 9 ps and then to 100 K, and relaxed it. r²SCAN at 500 eV (PAW, Γ point, dipole correction) then relaxed it for up to 12 steps, towards 0.12 eV/Å. Atoms tagged 0 stayed where the potentials put them, and those tagged 2 moved as one body. The undoped stacks' and crystalline oxides' values were calculated beforehand in the DFT code, with the same PAW files. A threshold shift is the vacuum step of a blank, which is the same stack with a layer of HfO₂, less this stack's.", "check_against_measurements": "This method missed its check: for six elements, differences between mean shifts were 0.32 V off, where 0.25 was allowed and predicting no change gives 0.44. That supports a large change's direction, and not its size. The other quantities are unchecked. No measured shift was compared for Ge. No measured shift was compared for Tl.", "limits": "There is no silicon channel, gate metal or fixed charge, and the layer was put at the interface by hand. The potentials have no explicit long-range electrostatics. PET-MAD's energies favour large dipoles more than r²SCAN's do, so it probably exaggerates differences between layers. The slab's free faces can set its gap. The melt's height is fixed by an assumed volume for each oxide, which the added thickness mostly repeats.", "note": "This is one small glass. Its step scatters from glass to glass by 0.6 to 1.2 V, depending on the layer, so only the mean of many is a prediction. A state's shares are as the DFT code divides it among the atoms, and another division would give other shares.", "zero_of_the_shifts": "The blank only adds HfO₂ to HfO₂, which should shift nothing, yet its vacuum step lies 0.26 ± 0.05 V from that of the stack with no layer, for an unknown cause. So the zero of these shifts is unsure by about that much, and those from the blank were mostly more negative than the measured ones.", "threshold_shift_of_all_cells_V": {"mean": -0.809, "standard_error": 0.084, "cells": 128, "mean_from_the_stack_with_no_layer": -0.544}, "r2SCAN": {"vacuum_step_hafnia_less_silica_eV": -0.902, "slab_gap_eV": 3.6, "highest_filled_state_shares": {"O": 0.61, "Si": 0.02, "Hf": 0.02, "Tl": 0.34, "Ge": 0.0}, "lowest_empty_state_shares": {"O": 0.47, "Si": 0.04, "Hf": 0.1, "Tl": 0.26, "Ge": 0.13}, "threshold_shift_V": -0.048, "largest_force_left_eV_per_angstrom": 0.065, "dopants": {"Ge": {"effective_coordination_number": 3.99, "oxygen_bond_angstrom": 1.771, "share_of_its_oxygens_on_Si": 0.31, "share_of_its_oxygens_on_Hf": 0.69}, "Tl": {"effective_coordination_number": 3.24, "oxygen_bond_angstrom": 2.619, "share_of_its_oxygens_on_Si": 0.57, "share_of_its_oxygens_on_Hf": 0.5}}, "Si_O_Si_bridges": 43, "oxygens_on_one_Si": 10, "O_O_bonds": 0}, "structure_from_the_learned_potentials": {"cell_angstrom": [10.5, 10.5, 29.0], "elements": "O O O O Si O O Si O O O Si O O Si O O Si O O O O O O O O O O Si O Si O Si O O Si O Si O O O O Si O Si O O Si O O Si Si Si O O Si O O O O O Si Si O Si Si O Si Si Si O O O O O O O O O O Hf Hf Hf Hf Hf O Hf O O Hf Hf O O O O O O O O Hf O O O Hf Hf O Hf O O Hf Hf O Hf O O Hf O O O O O O Hf O O Hf Hf Hf O O Hf Hf Hf O Hf O O O O O O O O O O Tl Tl Ge O O O Ge Tl O Tl Ge O O O Ge O O", "tags": "010000101011000010001100101101100111011101101010101010001111111000110110212121212221211122121222221122121221111222212111122112112111222211111221111111111111111111", "positions_angstrom": [[1.927, 1.31, 7.654], [8.856, 8.315, 14.063], [3.949, 4.829, 5.883], [0.362, 1.265, 5.533], [1.901, 1.433, 6.021], [4.692, 8.739, 5.398], [4.769, 6.579, 14.377], [2.369, 4.428, 6.012], [10.254, 2.301, 14.309], [0.579, 6.617, 7.456], [0.943, 6.406, 11.624], [5.119, 6.441, 12.791], [9.398, 4.539, 7.234], [5.057, 4.369, 8.083], [8.849, 8.543, 6.078], [2.846, 0.21, 5.506], [0.375, 8.998, 11.799], [0.757, 1.27, 8.77], [10.086, 7.746, 5.357], [2.122, 8.178, 5.878], [1.721, 1.572, 12.133], [8.907, 5.581, 11.565], [7.41, 8.107, 5.445], [7.438, 3.297, 8.459], [5.394, 3.126, 10.364], [5.612, 6.641, 6.692], [4.842, 7.688, 9.296], [2.506, 8.198, 10.46], [5.364, 5.053, 6.652], [0.332, 3.865, 11.831], [4.319, 3.562, 11.513], [6.166, 9.104, 7.517], [8.04, 3.655, 6.982], [2.838, 3.632, 10.873], [10.497, 5.086, 9.534], [9.017, 8.324, 9.263], [9.86, 1.13, 7.966], [10.188, 10.234, 10.977], [4.391, 2.423, 12.647], [0.827, 2.552, 9.723], [2.357, 2.89, 5.459], [8.911, 9.766, 10.038], [7.539, 6.227, 10.988], [6.804, 4.389, 6.171], [1.452, 2.859, 11.191], [1.598, 4.3, 7.468], [4.471, 7.758, 12.052], [5.981, 8.136, 6.209], [8.408, 0.086, 15.153], [1.528, 5.65, 5.258], [7.835, 1.114, 16.259], [9.491, 1.085, 6.378], [6.158, 3.975, 9.223], [8.904, 10.156, 5.927], [3.611, 9.394, 7.704], [0.962, 7.053, 5.939], [4.612, 5.048, 12.151], [10.491, 7.759, 9.62], [7.872, 7.492, 10.055], [0.824, 0.059, 9.834], [6.734, 5.24, 10.034], [9.581, 9.39, 14.993], [4.098, 8.336, 10.588], [8.875, 8.168, 7.652], [4.966, 9.235, 8.596], [0.256, 5.11, 7.972], [6.704, 6.571, 12.357], [10.423, 5.24, 11.127], [3.306, 9.262, 6.105], [1.008, 7.849, 10.875], [4.68, 9.875, 10.103], [8.444, 2.309, 6.158], [2.691, 6.743, 23.68], [1.072, 10.475, 18.288], [2.687, 1.493, 23.683], [2.772, 5.607, 20.02], [6.189, 9.183, 23.739], [8.702, 0.947, 17.654], [4.436, 1.533, 21.729], [0.435, 10.036, 14.35], [9.69, 5.372, 22.209], [4.439, 2.786, 23.313], [0.94, 8.035, 23.31], [9.614, 9.675, 18.319], [7.938, 8.036, 23.31], [2.652, 2.83, 19.794], [9.426, 4.443, 18.112], [2.191, 3.888, 13.882], [7.938, 1.536, 21.728], [0.94, 2.785, 23.311], [0.925, 6.731, 19.648], [2.69, 9.183, 23.742], [0.887, 5.357, 18.267], [0.941, 4.257, 21.922], [0.935, 1.534, 21.727], [2.69, 3.934, 23.74], [9.688, 6.74, 23.681], [7.936, 6.785, 21.726], [4.715, 2.876, 15.234], [2.679, 4.225, 18.197], [6.188, 6.742, 23.68], [9.69, 3.931, 23.734], [9.975, 4.228, 16.231], [2.692, 0.122, 22.214], [0.904, 1.734, 19.535], [6.189, 1.493, 23.683], [6.189, 5.372, 22.21], [6.242, 0.455, 19.683], [9.609, 5.643, 20.109], [6.022, 3.32, 16.613], [4.568, 1.875, 19.636], [7.939, 9.508, 21.923], [6.189, 0.122, 22.213], [9.69, 9.18, 23.734], [6.19, 3.934, 23.737], [7.842, 1.97, 19.597], [4.437, 6.783, 21.724], [7.625, 2.549, 15.569], [6.295, 5.224, 16.129], [1.266, 2.675, 17.692], [5.028, 8.542, 19.375], [4.439, 4.256, 21.923], [4.439, 8.034, 23.311], [7.707, 8.83, 18.575], [8.375, 6.098, 17.875], [7.94, 2.786, 23.311], [8.051, 7.013, 19.539], [1.043, 3.164, 15.686], [4.439, 9.506, 21.924], [2.412, 8.077, 19.039], [5.892, 9.629, 17.968], [4.47, 6.751, 19.554], [9.691, 0.121, 22.211], [0.943, 9.508, 21.924], [2.69, 5.371, 22.21], [7.939, 4.258, 21.922], [9.754, 2.942, 19.573], [7.626, 3.364, 18.094], [6.261, 5.993, 19.973], [9.974, 8.098, 19.51], [2.474, 4.452, 16.272], [9.69, 1.489, 23.683], [0.938, 6.782, 21.726], [2.72, 0.326, 20.171], [4.529, 3.188, 18.04], [7.056, 9.551, 13.063], [8.577, 5.945, 14.762], [0.68, 1.059, 13.514], [4.158, 6.116, 17.591], [9.917, 8.92, 16.504], [2.217, 1.466, 14.729], [3.424, 2.654, 14.115], [1.937, 6.242, 14.574], [6.322, 0.809, 16.808], [8.166, 2.772, 13.104], [2.65, 9.781, 18.756], [9.78, 0.779, 12.119], [6.15, 2.884, 20.188], [3.994, 0.082, 17.978], [5.207, 6.565, 16.184], [5.681, 8.193, 16.505], [9.632, 0.418, 20.057]]}, "structure_after_r2SCAN": {"cell_angstrom": [10.5, 10.5, 29.0], "elements": "O O O O Si O O Si O O O Si O O Si O O Si O O O O O O O O O O Si O Si O Si O O Si O Si O O O O Si O Si O O Si O O Si Si Si O O Si O O O O O Si Si O Si Si O Si Si Si O O O O O O O O O O Hf Hf Hf Hf Hf O Hf O O Hf Hf O O O O O O O O Hf O O O Hf Hf O Hf O O Hf Hf O Hf O O Hf O O O O O O Hf O O Hf Hf Hf O O Hf Hf Hf O Hf O O O O O O O O O O Tl Tl Ge O O O Ge Tl O Tl Ge O O O Ge O O", "tags": "010000101011000010001100101101100111011101101010101010001111111000110110212121212221211122121222221122121221111222212111122112112111222211111221111111111111111111", "positions_angstrom": [[1.927, 1.31, 7.654], [9.013, 8.424, 14.065], [3.949, 4.829, 5.883], [0.362, 1.265, 5.533], [1.901, 1.433, 6.021], [4.692, 8.739, 5.398], [4.892, 6.701, 14.365], [2.369, 4.428, 6.012], [10.423, 2.412, 14.318], [0.579, 6.617, 7.456], [0.975, 6.432, 11.601], [5.186, 6.523, 12.774], [9.398, 4.539, 7.234], [5.057, 4.369, 8.083], [8.849, 8.543, 6.078], [2.846, 0.21, 5.506], [0.382, 9.014, 11.799], [0.757, 1.27, 8.77], [10.086, 7.746, 5.357], [2.122, 8.178, 5.878], [1.814, 1.622, 12.09], [8.938, 5.601, 11.529], [7.41, 8.107, 5.445], [7.438, 3.297, 8.459], [5.445, 3.186, 10.375], [5.612, 6.641, 6.692], [4.835, 7.702, 9.309], [2.532, 8.251, 10.483], [5.364, 5.053, 6.652], [0.395, 3.89, 11.813], [4.362, 3.649, 11.5], [6.166, 9.104, 7.517], [8.04, 3.655, 6.982], [2.891, 3.695, 10.827], [10.515, 5.094, 9.529], [9.054, 8.372, 9.261], [9.86, 1.13, 7.966], [10.234, 10.277, 10.996], [4.469, 2.506, 12.621], [0.856, 2.567, 9.705], [2.357, 2.89, 5.459], [8.955, 9.812, 10.044], [7.579, 6.264, 10.951], [6.804, 4.389, 6.171], [1.519, 2.901, 11.152], [1.598, 4.3, 7.468], [4.522, 7.841, 12.06], [5.981, 8.136, 6.209], [8.614, 0.24, 15.082], [1.528, 5.65, 5.258], [8.1, 1.322, 16.171], [9.491, 1.085, 6.378], [6.18, 4.014, 9.215], [8.904, 10.156, 5.927], [3.611, 9.394, 7.704], [0.962, 7.053, 5.939], [4.649, 5.141, 12.13], [10.528, 7.796, 9.602], [7.909, 7.548, 10.051], [0.861, 0.071, 9.836], [6.774, 5.307, 9.967], [9.761, 9.517, 14.954], [4.12, 8.389, 10.603], [8.875, 8.168, 7.652], [4.966, 9.235, 8.596], [0.256, 5.11, 7.972], [6.757, 6.627, 12.314], [10.461, 5.263, 11.118], [3.306, 9.262, 6.105], [1.03, 7.882, 10.871], [4.706, 9.909, 10.084], [8.444, 2.309, 6.158], [2.972, 7.014, 23.596], [1.333, 10.716, 18.207], [2.968, 1.765, 23.599], [3.041, 5.863, 19.944], [6.47, 9.454, 23.654], [8.994, 1.177, 17.547], [4.717, 1.804, 21.644], [0.63, 10.124, 14.29], [9.971, 5.643, 22.124], [4.72, 3.058, 23.228], [1.222, 8.306, 23.226], [9.874, 9.912, 18.249], [8.219, 8.307, 23.226], [2.913, 3.081, 19.704], [9.707, 4.692, 18.041], [2.352, 4.02, 13.834], [8.22, 1.807, 21.644], [1.221, 3.056, 23.227], [1.207, 6.988, 19.562], [2.971, 9.455, 23.658], [1.168, 5.623, 18.17], [1.222, 4.528, 21.838], [1.216, 1.806, 21.642], [2.971, 4.206, 23.656], [9.969, 7.011, 23.596], [8.218, 7.057, 21.641], [4.948, 3.06, 15.17], [2.948, 4.473, 18.122], [6.469, 7.014, 23.596], [9.971, 4.202, 23.649], [10.235, 4.517, 16.134], [2.973, 0.393, 22.129], [1.157, 1.985, 19.463], [6.47, 1.765, 23.599], [6.47, 5.643, 22.125], [6.504, 0.705, 19.591], [9.893, 5.891, 20.017], [6.281, 3.509, 16.539], [4.84, 2.124, 19.555], [8.22, 9.78, 21.838], [6.47, 0.394, 22.128], [9.971, 9.451, 23.65], [6.471, 4.205, 23.653], [8.111, 2.22, 19.511], [4.718, 7.055, 21.639], [7.876, 2.746, 15.464], [6.523, 5.421, 16.064], [1.458, 2.918, 17.634], [5.237, 8.819, 19.289], [4.72, 4.528, 21.839], [4.72, 8.305, 23.226], [7.96, 9.074, 18.525], [8.632, 6.328, 17.796], [8.221, 3.058, 23.227], [8.335, 7.255, 19.452], [1.237, 3.362, 15.635], [4.72, 9.778, 21.84], [2.664, 8.333, 18.935], [6.151, 9.851, 17.886], [4.735, 7.014, 19.489], [9.972, 0.393, 22.126], [1.224, 9.779, 21.84], [2.971, 5.643, 22.126], [8.22, 4.53, 21.837], [10.009, 3.199, 19.518], [7.91, 3.591, 17.986], [6.528, 6.271, 19.882], [10.246, 8.343, 19.429], [2.728, 4.622, 16.19], [9.971, 1.761, 23.599], [1.219, 7.054, 21.642], [3.002, 0.57, 20.078], [4.796, 3.42, 17.958], [7.295, 9.678, 12.919], [8.749, 6.043, 14.645], [0.861, 1.177, 13.533], [4.373, 6.31, 17.545], [10.133, 9.088, 16.465], [2.406, 1.6, 14.714], [3.603, 2.808, 14.126], [2.078, 6.442, 14.588], [6.595, 1.055, 16.769], [8.307, 2.825, 12.984], [2.92, 10.038, 18.649], [9.862, 0.841, 12.127], [6.427, 3.133, 20.092], [4.257, 0.331, 17.857], [5.411, 6.742, 16.134], [5.907, 8.361, 16.473], [9.905, 0.674, 19.972]]}, "run_times": ["melt and quench of 2 cells with the learned potential PET-MAD, 64 runs (162 atoms): 2,270 to 5,699 s each on 4 vCPUs (AMD EPYC, Intel Xeon).", "r²SCAN relaxation, 128 runs (162 atoms): 89 to 699 s each on 16 vCPUs (AMD EPYC, Intel Xeon).", "HSE06 single point, 4 runs (162 atoms): 408 to 1,136 s each on 16 vCPUs (AMD EPYC, Intel Xeon)."]}